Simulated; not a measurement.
{"material": "Ir(001) on LaAlO₃(11−20) (rhombohedral perovskite structure)", "family": "metal films on oxides and halides", "design": {"metal": "Ir(001)", "substrate": "LaAlO3(11-20)"}, "interface": "Ir(001) on LaAlO₃(11−20) (rhombohedral perovskite structure)", "metal_structure": "fcc", "model": "A clean film on a clean face, at 0 K. It is strained to a common cell with at least six of its atoms to a layer, and never to a smaller one or a multiple of that, even where the two lattices match, so it usually meets the face at many different sites. The work of adhesion is the work to part them, or twice the metal's surface energy if that is less. The contact angle follows from it by the Young–Dupré equation.", "method": "r²SCAN+rVV10 with PAW at 450 eV, in the DFT code. The learned potential PET-MAD searched for the face's reconstruction and the film's placing, and DFT relaxed the lowest that it found, with the ceramic's lower half held and the film's outer layers rigid. There is no dipole correction. Each material's crystal and surface energy, and an insulator's band edges, were calculated once beforehand, and aren't among this design's timed runs.", "check_against_measurements": {"summary": "The work of adhesion was compared with published wetting, mostly read at second hand (Harding 1970, Ogino 1973, Li 1992, Gladkikh 2015, and others). Nearly all is of liquid drops, whose works were divided by 0.78, the median ratio of the liquids' measured tensions to the calculated surface energies. On 46 pairs, changes were 0.73 J/m² off, against 0.84 for predicting none, but changes of substrate alone were no better than predicting none, and Fe, Co and Ni on silica came out about 1 J/m² too low. So the least change is supported only for a change of metal. A single contact angle, fitted to all pairs, does better, at 0.60. Pairs that reacted in the laboratory were left out, though some are allowed here, such as Ti on MgO. The angle was not scored, and the height and the barrier are unchecked. Three pairs that were found later, on Y₂O₃ and BaTiO₃, were missed by 0.4 to 0.6 J/m², and leave those figures nearly as they are. Only 16 of the listed crystals were compared, so the rest are unchecked, as are films of Sb, Bi and compounds.", "properties": {"work of adhesion": {"bar": "missed, with an error in a change of 0.73 J/m² where at most 0.45 was allowed, and 73% of signs right where 80% were needed", "least_change_taken_as_resolved": "0.8 J/m²"}}, "failed": {"a work of adhesion's change between two substrates": "an error in a change of 0.68 J/m², against a bar of 0.45 and 0.60 for predicting no change"}}, "work_of_adhesion_J_per_m2": 1.77, "work_to_part_J_per_m2": 1.77, "work_to_part_before_sides_relax_J_per_m2": 2.27, "work_to_part_by_PET_MAD_J_per_m2": 1.01, "contact_angle_degrees": 120, "metal_surface_energy_J_per_m2": 3.55, "ceramic_surface_energy_mean_of_both_faces_J_per_m2": 1.86, "first_layer_above_highest_ceramic_atom_angstrom": 1.6, "first_layer_to_nearest_ceramic_atom": {"Ir–O": {"least_angstrom": 2.03, "mean_angstrom": 2.51}, "Ir–La": {"least_angstrom": 2.97, "mean_angstrom": 3.36}, "Ir–Al": {"least_angstrom": 3.01, "mean_angstrom": 3.47}}, "in_the_top_angstrom_of_a_cell_of_the_bare_face": "3 O and 2 La", "area_angstrom2": 121.3, "film_principal_strains": [0.0452, -0.0137], "angle_as_laid_between_film_shortest_in_plane_bond_and_face_shortest_repeat_degrees": 43.3, "k_mesh": [4, 2, 1], "electron_barrier_with_HSE06_edges_eV": 2.01, "ceramic_HSE06_gap_on_its_mesh_eV": 5.29, "barrier_range_over_the_middle_atoms_eV": 0.35, "barrier_definition": "The bulk's HSE06 conduction edge, lined up on the electrostatic potential at the slab's middle atoms, less the slab's r²SCAN+rVV10 Fermi level. The range is the span of those atoms' line-ups. That span is between single sites of a thin, relaxed slab, and isn't the mean's error. In 173 test designs the innermost atoms alone moved the mean by at most about 0.25 eV.", "bulk_HSE06_and_r2SCAN_edges_seconds_on_16_CPUs": 36, "crystals": ["LaAlO₃ is indexed in R-3c, with a = 5.353 Å, c = 13.077 Å, as DFT relaxed it. It started from the Crystallography Open Database's entry 1521190, which PET-MAD relaxed first."], "structure_relaxed_by_PET_MAD": {"cell_angstrom": [[-7.564, 0.0, 0.0], [0.041, -16.031, 0.0], [0.0, 0.0, 28.622]], "elements": ["O", "O", "O", "O", "O", "O", "O", "O", "O", "La", "La", "La", "La", "La", "La", "Al", "Al", "Al", "Al", "Al", "Al", "O", "O", "O", "O", "O", "O", "O", "O", "O", "O", "O", "O", "O", "O", "O", "O", "O", "O", "La", "La", "La", "La", "La", "La", "Al", "Al", "Al", "Al", "Al", "Al", "O", "O", "O", "O", "O", "O", "O", "O", "O", "O", "O", "O", "O", "O", "O", "O", "O", "O", "La", "La", "La", "La", "La", "La", "Al", "Al", "Al", "Al", "Al", "Al", "O", "O", "O", "O", "O", "O", "O", "O", "O", "O", "O", "O", "O", "O", "O", "O", "O", "O", "La", "La", "La", "La", "La", "La", "Al", "Al", "Al", "Al", "Al", "Al", "O", "O", "O", "O", "O", "O", "O", "O", "O", "Ir", "Ir", "Ir", "Ir", "Ir", "Ir", "Ir", "Ir", "Ir", "Ir", "Ir", "Ir", "Ir", "Ir", "Ir", "Ir", "Ir", "Ir", "Ir", "Ir", "Ir", "Ir", "Ir", "Ir", "Ir", "Ir", "Ir", "Ir", "Ir", "Ir", "Ir", "Ir", "Ir", "Ir", "Ir", "Ir", "Ir", "Ir", "Ir", "Ir", "Ir", "Ir", "Ir", "Ir", "Ir", "Ir", "Ir", "Ir", "Ir", "Ir", "Ir", "Ir", "Ir", "Ir", "Ir", "Ir", "Ir", "Ir", "Ir", "Ir", "Ir", "Ir", "Ir", "Ir"], "positions_angstrom": [[-3.779, -9.016, 5.5], [-3.793, -3.673, 5.5], [-3.766, -14.36, 5.5], [-7.526, -7.019, 5.5], [-7.539, -1.675, 5.5], [-7.512, -12.362, 5.5], [-1.878, -5.346, 6.412], [-1.891, -0.002, 6.412], [-1.864, -10.689, 6.412], [-1.871, -8.017, 6.418], [-1.884, -2.674, 6.418], [-1.857, -13.361, 6.418], [-5.652, -8.018, 6.457], [-5.666, -2.674, 6.457], [-5.639, -13.361, 6.457], [0.009, -10.907, 6.594], [-0.005, -5.563, 6.594], [-0.018, -0.22, 6.594], [-3.737, -10.471, 6.594], [-3.751, -5.128, 6.594], [-3.724, -15.815, 6.594], [-5.646, -10.688, 6.539], [-5.66, -5.345, 6.539], [-5.673, -0.001, 6.539], [-3.713, -6.776, 7.615], [-3.727, -1.433, 7.615], [-3.7, -12.12, 7.615], [-0.029, -9.258, 7.616], [-0.043, -3.914, 7.616], [-0.016, -14.601, 7.616], [-0.05, -6.543, 8.091], [-0.064, -1.2, 8.091], [-0.037, -11.887, 8.091], [-3.692, -9.49, 8.091], [-3.705, -4.147, 8.091], [-3.678, -14.834, 8.091], [-5.653, -8.016, 9.063], [-5.666, -2.672, 9.063], [-5.639, -13.36, 9.063], [-5.646, -10.688, 9.209], [-5.66, -5.345, 9.209], [-5.673, -0.001, 9.209], [-1.864, -10.688, 9.22], [-1.877, -5.345, 9.22], [-1.891, -0.001, 9.22], [-3.774, -8.01, 9.187], [-3.788, -2.667, 9.187], [-3.761, -13.354, 9.187], [-7.531, -8.022, 9.187], [-7.544, -2.679, 9.187], [-7.517, -13.366, 9.187], [-1.871, -8.016, 9.292], [-1.884, -2.672, 9.292], [-1.857, -13.359, 9.292], [-7.434, -9.426, 10.464], [-7.448, -4.082, 10.464], [-7.42, -14.769, 10.464], [-3.871, -6.605, 10.464], [-3.884, -1.261, 10.464], [-3.857, -11.948, 10.464], [-7.441, -6.754, 10.614], [-7.454, -1.411, 10.614], [-7.427, -12.098, 10.614], [-3.864, -9.277, 10.614], [-3.878, -3.933, 10.614], [-3.85, -14.62, 10.614], [-1.886, -5.367, 11.775], [-1.886, 0.002, 11.79], [-1.863, -10.696, 11.789], [-1.889, -8.006, 11.841], [-1.901, -2.67, 11.846], [-1.841, -13.368, 11.85], [-5.667, -8.022, 11.833], [-5.662, -2.663, 11.842], [-5.647, -13.355, 11.85], [-7.518, -10.685, 11.883], [-7.544, -5.329, 11.879], [-7.541, 0.002, 11.887], [-3.779, -10.704, 11.877], [-3.783, -5.346, 11.882], [-3.752, -16.034, 11.886], [-5.651, -10.678, 11.99], [-5.661, -5.326, 11.991], [-5.666, -0.007, 11.989], [-3.752, -6.779, 13.071], [-3.701, -1.439, 13.086], [-3.705, -12.184, 12.986], [-0.061, -9.253, 13.07], [-0.08, -3.851, 12.989], [0.002, -14.597, 13.086], [-3.715, -9.523, 13.445], [-3.7, -4.141, 13.456], [-3.698, -14.851, 13.45], [-0.011, -6.508, 13.448], [-0.028, -1.188, 13.446], [0.01, -11.893, 13.448], [-5.676, -8.064, 14.379], [-5.652, -2.663, 14.393], [-5.63, -13.395, 14.45], [-5.678, -10.676, 14.658], [-5.636, -5.353, 14.568], [-5.664, 0.025, 14.588], [-1.852, -10.687, 14.585], [-1.898, -5.356, 14.697], [-1.881, -0.022, 14.613], [-3.779, -7.969, 14.443], [-3.755, -2.592, 14.526], [-3.723, -13.271, 14.435], [-0.019, -8.065, 14.444], [0.011, -2.764, 14.432], [0.035, -13.44, 14.528], [-1.894, -7.968, 14.45], [-1.871, -2.628, 14.576], [-1.844, -13.373, 14.487], [-7.581, -9.289, 15.8], [-7.467, -4.228, 15.49], [-7.612, -14.887, 15.752], [-3.831, -6.754, 15.802], [-3.904, -1.16, 15.75], [-3.706, -11.809, 15.498], [-8.806, -6.026, 17.554], [-6.946, -4.013, 17.44], [-8.766, -10.063, 17.438], [-6.889, -7.97, 17.4], [-4.998, -5.994, 17.444], [-10.678, -4.016, 17.476], [-8.751, -13.99, 17.404], [-6.872, -12.038, 17.469], [-5.013, -10.024, 17.549], [-10.678, -8.077, 17.402], [-8.76, -18.021, 17.483], [-6.844, -16.088, 17.394], [-4.985, -14.06, 17.496], [-10.712, -12.038, 17.441], [-4.962, -18.103, 17.394], [-10.632, -15.991, 17.396], [-10.686, -5.994, 19.345], [-8.789, -4.01, 19.328], [-10.622, -9.978, 19.259], [-8.785, -8.02, 19.318], [-6.849, -6.077, 19.262], [-5.054, -4.011, 19.264], [-10.629, -14.073, 19.238], [-8.815, -12.036, 19.262], [-6.893, -10.057, 19.344], [-5.003, -8.034, 19.321], [-10.667, -18.058, 19.319], [-8.788, -16.06, 19.304], [-6.895, -14.022, 19.318], [-4.99, -12.041, 19.328], [-6.842, -18.011, 19.235], [-5.008, -16.026, 19.305], [-8.794, -6.02, 21.205], [-6.908, -4.017, 21.205], [-8.784, -10.028, 21.205], [-6.898, -8.024, 21.205], [-5.012, -6.02, 21.205], [-10.69, -4.017, 21.205], [-8.774, -14.036, 21.205], [-6.888, -12.032, 21.205], [-5.002, -10.028, 21.205], [-10.68, -8.024, 21.205], [-8.764, -18.043, 21.205], [-6.878, -16.04, 21.205], [-4.992, -14.036, 21.205], [-10.67, -12.032, 21.205], [-4.982, -18.043, 21.205], [-10.66, -16.04, 21.205], [-10.685, -6.02, 23.122], [-8.799, -4.017, 23.122], [-10.675, -10.028, 23.122], [-8.789, -8.024, 23.122], [-6.903, -6.02, 23.122], [-5.017, -4.017, 23.122], [-10.665, -14.036, 23.122], [-8.779, -12.032, 23.122], [-6.893, -10.028, 23.122], [-5.007, -8.024, 23.122], [-10.654, -18.043, 23.122], [-8.769, -16.04, 23.122], [-6.883, -14.036, 23.122], [-4.997, -12.032, 23.122], [-6.873, -18.043, 23.122], [-4.987, -16.04, 23.122]]}, "structure_relaxed_by_DFT": {"cell_angstrom": [[-7.564, 0.0, 0.0], [0.041, -16.031, 0.0], [0.0, 0.0, 28.622]], "elements": ["O", "O", "O", "O", "O", "O", "O", "O", "O", "La", "La", "La", "La", "La", "La", "Al", "Al", "Al", "Al", "Al", "Al", "O", "O", "O", "O", "O", "O", "O", "O", "O", "O", "O", "O", "O", "O", "O", "O", "O", "O", "La", "La", "La", "La", "La", "La", "Al", "Al", "Al", "Al", "Al", "Al", "O", "O", "O", "O", "O", "O", "O", "O", "O", "O", "O", "O", "O", "O", "O", "O", "O", "O", "La", "La", "La", "La", "La", "La", "Al", "Al", "Al", "Al", "Al", "Al", "O", "O", "O", "O", "O", "O", "O", "O", "O", "O", "O", "O", "O", "O", "O", "O", "O", "O", "La", "La", "La", "La", "La", "La", "Al", "Al", "Al", "Al", "Al", "Al", "O", "O", "O", "O", "O", "O", "O", "O", "O", "Ir", "Ir", "Ir", "Ir", "Ir", "Ir", "Ir", "Ir", "Ir", "Ir", "Ir", "Ir", "Ir", "Ir", "Ir", "Ir", "Ir", "Ir", "Ir", "Ir", "Ir", "Ir", "Ir", "Ir", "Ir", "Ir", "Ir", "Ir", "Ir", "Ir", "Ir", "Ir", "Ir", "Ir", "Ir", "Ir", "Ir", "Ir", "Ir", "Ir", "Ir", "Ir", "Ir", "Ir", "Ir", "Ir", "Ir", "Ir", "Ir", "Ir", "Ir", "Ir", "Ir", "Ir", "Ir", "Ir", "Ir", "Ir", "Ir", "Ir", "Ir", "Ir", "Ir", "Ir"], "positions_angstrom": [[-3.779, -9.016, 5.5], [-3.793, -3.673, 5.5], [-3.766, -14.36, 5.5], [-7.526, -7.019, 5.5], [-7.539, -1.675, 5.5], [-7.512, -12.362, 5.5], [-1.878, -5.346, 6.412], [-1.891, -0.002, 6.412], [-1.864, -10.689, 6.412], [-1.871, -8.017, 6.418], [-1.884, -2.674, 6.418], [-1.857, -13.361, 6.418], [-5.652, -8.018, 6.457], [-5.666, -2.674, 6.457], [-5.639, -13.361, 6.457], [0.009, -10.907, 6.594], [-0.005, -5.563, 6.594], [-0.018, -0.22, 6.594], [-3.737, -10.471, 6.594], [-3.751, -5.128, 6.594], [-3.724, -15.815, 6.594], [-5.646, -10.688, 6.539], [-5.66, -5.345, 6.539], [-5.673, -0.001, 6.539], [-3.713, -6.776, 7.615], [-3.727, -1.433, 7.615], [-3.7, -12.12, 7.615], [-0.029, -9.258, 7.616], [-0.043, -3.914, 7.616], [-0.016, -14.601, 7.616], [-0.05, -6.543, 8.091], [-0.064, -1.2, 8.091], [-0.037, -11.887, 8.091], [-3.692, -9.49, 8.091], [-3.705, -4.147, 8.091], [-3.678, -14.834, 8.091], [-5.653, -8.016, 9.063], [-5.666, -2.672, 9.063], [-5.639, -13.36, 9.063], [-5.646, -10.688, 9.209], [-5.66, -5.345, 9.209], [-5.673, -0.001, 9.209], [-1.864, -10.688, 9.22], [-1.877, -5.345, 9.22], [-1.891, -0.001, 9.22], [-3.774, -8.01, 9.187], [-3.788, -2.667, 9.187], [-3.761, -13.354, 9.187], [-7.531, -8.022, 9.187], [-7.544, -2.679, 9.187], [-7.517, -13.366, 9.187], [-1.871, -8.016, 9.292], [-1.884, -2.672, 9.292], [-1.857, -13.359, 9.292], [-7.434, -9.426, 10.464], [-7.448, -4.082, 10.464], [-7.42, -14.769, 10.464], [-3.871, -6.605, 10.464], [-3.884, -1.261, 10.464], [-3.857, -11.948, 10.464], [-7.441, -6.754, 10.614], [-7.454, -1.411, 10.614], [-7.427, -12.098, 10.614], [-3.864, -9.277, 10.614], [-3.878, -3.933, 10.614], [-3.85, -14.62, 10.614], [-1.887, -5.361, 11.766], [-1.885, 0.002, 11.781], [-1.863, -10.697, 11.779], [-1.888, -8.004, 11.852], [-1.895, -2.676, 11.855], [-1.843, -13.367, 11.86], [-5.666, -8.029, 11.84], [-5.662, -2.666, 11.853], [-5.641, -13.355, 11.856], [-7.518, -10.689, 11.883], [-7.545, -5.332, 11.879], [-7.541, 0.001, 11.885], [-3.782, -10.701, 11.88], [-3.783, -5.343, 11.882], [-3.753, -16.034, 11.886], [-5.653, -10.68, 11.982], [-5.66, -5.324, 11.978], [-5.666, -0.004, 11.981], [-3.753, -6.773, 13.074], [-3.702, -1.439, 13.084], [-3.704, -12.183, 12.987], [-0.063, -9.256, 13.07], [-0.074, -3.853, 12.989], [0.002, -14.597, 13.084], [-3.72, -9.513, 13.417], [-3.701, -4.132, 13.44], [-3.696, -14.842, 13.429], [-0.02, -6.517, 13.423], [-0.026, -1.195, 13.426], [0.005, -11.901, 13.435], [-5.681, -8.063, 14.364], [-5.653, -2.652, 14.395], [-5.629, -13.404, 14.451], [-5.69, -10.675, 14.661], [-5.631, -5.368, 14.546], [-5.669, 0.028, 14.572], [-1.849, -10.677, 14.56], [-1.909, -5.364, 14.688], [-1.886, -0.026, 14.588], [-3.787, -7.97, 14.438], [-3.754, -2.581, 14.527], [-3.723, -13.267, 14.437], [-0.027, -8.066, 14.439], [0.013, -2.769, 14.433], [0.033, -13.452, 14.527], [-1.9, -7.973, 14.435], [-1.866, -2.619, 14.572], [-1.848, -13.383, 14.49], [-7.579, -9.272, 15.809], [-7.458, -4.246, 15.471], [-7.634, -14.901, 15.748], [-3.829, -6.777, 15.813], [-3.921, -1.145, 15.751], [-3.702, -11.786, 15.477], [-8.787, -6.015, 17.527], [-6.94, -4.014, 17.424], [-8.783, -10.094, 17.406], [-6.863, -7.946, 17.357], [-5.016, -5.958, 17.409], [-10.683, -4.022, 17.438], [-8.765, -13.958, 17.37], [-6.876, -12.035, 17.432], [-4.993, -10.035, 17.523], [-10.645, -8.104, 17.361], [-8.739, -18.034, 17.446], [-6.835, -16.11, 17.373], [-4.964, -14.048, 17.453], [-10.703, -12.04, 17.423], [-4.976, -18.131, 17.366], [-10.622, -15.972, 17.374], [-10.677, -5.998, 19.267], [-8.801, -4.001, 19.258], [-10.616, -9.977, 19.238], [-8.778, -8.009, 19.253], [-6.844, -6.078, 19.239], [-5.033, -4.014, 19.23], [-10.627, -14.075, 19.217], [-8.793, -12.037, 19.227], [-6.883, -10.055, 19.265], [-4.996, -8.045, 19.252], [-10.655, -18.056, 19.244], [-8.779, -16.066, 19.248], [-6.883, -14.028, 19.241], [-4.999, -12.05, 19.256], [-6.84, -18.009, 19.216], [-4.997, -16.019, 19.25], [-8.785, -6.023, 21.156], [-6.899, -4.019, 21.156], [-8.775, -10.031, 21.156], [-6.889, -8.027, 21.156], [-5.003, -6.023, 21.156], [-10.681, -4.019, 21.156], [-8.764, -14.038, 21.156], [-6.878, -12.035, 21.156], [-4.993, -10.031, 21.156], [-10.671, -8.027, 21.156], [-8.754, -18.046, 21.156], [-6.868, -16.042, 21.156], [-4.982, -14.038, 21.156], [-10.66, -12.035, 21.156], [-4.972, -18.046, 21.156], [-10.65, -16.042, 21.156], [-10.676, -6.023, 23.073], [-8.79, -4.019, 23.073], [-10.665, -10.031, 23.073], [-8.78, -8.027, 23.073], [-6.894, -6.023, 23.073], [-5.008, -4.019, 23.073], [-10.655, -14.038, 23.073], [-8.769, -12.035, 23.073], [-6.884, -10.031, 23.073], [-4.998, -8.027, 23.073], [-10.645, -18.046, 23.073], [-8.759, -16.042, 23.073], [-6.873, -14.038, 23.073], [-4.988, -12.035, 23.073], [-6.863, -18.046, 23.073], [-4.977, -16.042, 23.073]]}, "notes_on_the_results": {"warnings": ["The ceramic's highest atom, from which the height is taken, is one O that stands 0.24 Å higher than the top of the bare face. It needn't have risen alone."]}, "run_times": ["search of a film's placings with PET-MAD (184 atoms): 134 s on 16 vCPUs (AMD EPYC).", "r²SCAN+rVV10 relaxation of a slab, 5 runs (64 to 184 atoms): 52 to 1,323 s each on 16 vCPUs (AMD EPYC, Intel Xeon).", "r²SCAN+rVV10 levels of a slab (184 atoms): 175 s on 16 vCPUs (AMD EPYC)."]}